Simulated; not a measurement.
{"material": "amorphous Sn₆₅In₂₁Zn₁₄ oxide", "family": "amorphous oxide semiconductors", "design": {"base": "Sn", "second": "Zn", "second_percent": 14, "third": "In", "third_percent": 21, "fourth": null, "fourth_percent": 0}, "nominal_atomic_percent": {"In": 7.62, "O": 63.7, "Sn": 23.59, "Zn": 5.08}, "method": "One cell of this glass, which learned potentials quenched from the melt and DFT then relaxed. One cell's values scatter about the glass's. Springs kept the hot anions from pairing. So fast a quench leaves more disorder than a real glass has, and the composition may really crystallise or unmix. VASP then calculated the cells in r²SCAN+rVV10 at one k-point, without spin. A cell counts as relaxed if no force is over 0.15 eV/Å. A learned potential proposes how the ions follow a strain or a field, and directions in which it slides are pinned. That can leave one cell's modulus a fifth too high. The moduli are Voigt's averages, an upper bound. Neighbours are counted within 1.32 times the cation's usual distance to its three nearest anions, and their means are over the cations. The mean bond length averages each kind of bond's median. The formation energy is from the elements' crystals and molecules, whose runs had their own cutoff and k-meshes, with no correction. The electrons' responses are plain r²SCAN's. The spectrum is of independent electrons on a finer mesh, with the empty bands raised by HSE06's shift. Tauc's line is fitted where α is 30,000 to 200,000 per cm, and no gap is given where it ends well below the cells' lowest transitions. The index is at 633 nm, from ε∞ in a finite field, with that spectrum's dispersion.", "check_against_measurements": {"summary": "Against measurements on dense films and bulk glasses of oxides and oxynitrides, this method's mean error, and its root-mean-square error in a change, were: density 1% low and 5% (45 cases); Young's modulus 18% low and 21% (29 cases); index 1% high and 3% (34 cases); dielectric constant κ 3% low and 37% (76 cases); Tauc gap 13% low and 23% (31 cases, and 1 with no value). Over amorphous materials of all sorts, they were 1% high and 2% for 50 bond lengths, and 1% high and 13% for 53 coordination numbers. No formation energy or thermal conductivity was compared.", "properties": {"density": {"bar": "met", "least_change_taken_as_resolved": "12%"}, "Young's modulus": {"bar": "missed, with an error in a change of 21% (23% among films), against a bar of 11% and 64% for predicting no change", "least_change_taken_as_resolved": "26%"}, "refractive index": {"bar": "missed, with an error in a change of 4.1% among films, against a bar of 3.5% and 19% for predicting no change", "least_change_taken_as_resolved": "7%"}, "dielectric constant κ": {"bar": "missed, with an error in a change of 37% (45% among films), against a bar of 15% and 90% for predicting no change", "least_change_taken_as_resolved": "57%"}, "mean bond length": {"bar": "missed, with an error in a change of 2.7% among films, against a bar of 2% and 22% for predicting no change", "least_change_taken_as_resolved": "4%"}, "mean coordination number": {"bar": "missed, with an error in a change of 13% (15% among films), against a bar of 10% and 69% for predicting no change", "least_change_taken_as_resolved": "17%"}}}, "atoms_in_the_cell": {"In": 6, "O": 63, "Sn": 24, "Zn": 6}, "density_g_per_cm3": 6.554, "youngs_modulus_gpa": 132.069, "mean_coordination": 5.611, "mean_bond_length_angstrom": 2.069, "formation_energy_ev_per_atom": -1.734, "bulk_modulus_gpa": 122.4, "shear_modulus_gpa": 50.02, "failures": [], "structure_from_the_learned_potential": {"cubic_cell_side_angstrom": 10.802, "positions_angstrom": {"In": [[2.754, 1.085, 2.828], [5.065, 7.425, 8.105], [0.935, 9.155, 3.603], [3.801, 6.935, 3.196], [0.503, 9.259, 8.401], [10.317, 5.351, 10.388]], "O": [[10.652, 4.556, 1.447], [9.286, 1.712, 4.231], [2.36, 9.444, 7.309], [3.507, 6.283, 7.414], [8.685, 4.857, 3.256], [5.041, 5.748, 1.97], [6.589, 5.892, 4.338], [10.411, 7.141, 3.44], [9.039, 5.419, 5.979], [6.605, 8.763, 8.434], [10.317, 10.146, 4.932], [9.79, 3.454, 9.804], [3.561, 7.874, 9.69], [2.789, 7.83, 1.473], [8.791, 0.568, 7.044], [7.253, 10.642, 2.401], [1.803, 3.325, 8.901], [9.95, 3.03, 7.084], [8.537, 2.292, 1.764], [3.576, 2.279, 0.948], [3.387, 1.406, 7.861], [2.485, 10.382, 4.509], [4.733, 0.408, 3.047], [1.373, 5.983, 9.741], [4.073, 4.779, 10.554], [6.229, 6.579, 9.776], [6.351, 0.406, 8.09], [0.588, 1.632, 2.226], [5.151, 9.301, 0.644], [7.361, 3.21, 8.874], [4.517, 8.417, 6.025], [8.311, 7.926, 6.051], [8.173, 8.463, 3.354], [6.224, 5.434, 7.452], [3.843, 5.365, 4.626], [6.77, 3.184, 6.215], [4.005, 0.112, 9.984], [0.55, 4.065, 4.048], [7.2, 4.254, 0.367], [3.142, 2.991, 3.449], [2.139, 7.584, 4.359], [2.478, 5.362, 1.942], [5.268, 8.413, 3.338], [9.66, 0.911, 10.183], [9.2, 8.781, 8.391], [0.597, 0.574, 7.59], [9.686, 7.275, 0.005], [1.066, 9.428, 10.366], [4.533, 0.663, 5.819], [2.028, 10.28, 1.757], [4.171, 3.392, 6.228], [8.877, 5.856, 8.643], [10.151, 9.795, 2.177], [7.478, 6.902, 1.531], [0.681, 7.527, 7.163], [1.538, 4.975, 6.346], [6.532, 1.331, 0.116], [4.882, 2.992, 8.969], [7.028, 10.275, 5.168], [5.834, 3.333, 2.63], [1.445, 1.952, 5.552], [7.602, 9.25, 0.038], [1.435, 1.239, 10.262]], "Sn": [[10.261, 1.224, 5.929], [8.496, 6.705, 4.411], [0.17, 2.109, 8.932], [6.643, 8.73, 1.875], [6.94, 5.039, 2.253], [10.041, 3.101, 2.735], [2.542, 7.664, 6.317], [8.023, 7.606, 9.723], [5.922, 4.591, 9.626], [7.774, 9.715, 7.012], [8.208, 2.415, 10.633], [8.166, 4.23, 7.399], [3.226, 2.062, 9.776], [5.506, 4.799, 5.645], [2.492, 3.771, 5.109], [8.671, 10.474, 3.742], [2.547, 0.411, 6.398], [5.321, 1.936, 7.229], [0.275, 0.201, 0.778], [3.101, 9.413, 0.204], [6.05, 10.442, 9.967], [4.012, 3.972, 1.892], [2.903, 6.363, 0.116], [5.044, 9.954, 4.618]], "Zn": [[0.708, 5.658, 2.802], [9.642, 7.06, 7.197], [9.486, 7.845, 1.803], [2.131, 5.072, 8.176], [10.63, 4.442, 5.793], [6.163, 1.453, 2.144]]}}, "structure_relaxed_by_dft": {"cubic_cell_side_angstrom": 10.776, "positions_angstrom": {"In": [[2.737, 1.077, 2.833], [5.043, 7.429, 8.089], [0.923, 9.121, 3.599], [3.797, 6.925, 3.184], [0.5, 9.231, 8.387], [10.287, 5.336, 10.353]], "O": [[10.625, 4.553, 1.44], [9.262, 1.714, 4.216], [2.37, 9.4, 7.305], [3.523, 6.25, 7.388], [8.666, 4.849, 3.253], [5.033, 5.743, 1.943], [6.57, 5.887, 4.324], [10.392, 7.141, 3.443], [9.007, 5.41, 5.96], [6.585, 8.751, 8.415], [10.28, 10.115, 4.935], [9.769, 3.43, 9.792], [3.539, 7.85, 9.66], [2.759, 7.799, 1.473], [8.772, 0.594, 7.039], [7.226, 10.621, 2.393], [1.795, 3.313, 8.869], [9.936, 3.033, 7.066], [8.516, 2.277, 1.758], [3.573, 2.269, 0.952], [3.379, 1.388, 7.851], [2.452, 10.35, 4.507], [4.712, 0.399, 3.044], [1.364, 5.97, 9.704], [4.056, 4.758, 10.507], [6.213, 6.569, 9.745], [6.336, 0.41, 8.067], [0.586, 1.628, 2.224], [5.13, 9.243, 0.634], [7.344, 3.188, 8.842], [4.512, 8.392, 6.004], [8.277, 7.914, 6.043], [8.147, 8.444, 3.348], [6.222, 5.415, 7.428], [3.843, 5.345, 4.595], [6.76, 3.167, 6.174], [3.988, 0.112, 9.971], [0.552, 4.054, 4.039], [7.176, 4.238, 0.361], [3.145, 2.978, 3.447], [2.138, 7.557, 4.346], [2.467, 5.328, 1.928], [5.261, 8.391, 3.325], [9.623, 0.882, 10.148], [9.175, 8.77, 8.377], [0.598, 0.557, 7.571], [9.686, 7.273, 10.773], [1.058, 9.401, 10.348], [4.523, 0.659, 5.804], [2.018, 10.243, 1.762], [4.153, 3.391, 6.228], [8.848, 5.83, 8.631], [10.115, 9.777, 2.178], [7.472, 6.885, 1.498], [0.667, 7.509, 7.129], [1.545, 5.007, 6.314], [6.504, 1.322, 0.115], [4.876, 2.979, 8.946], [7.02, 10.259, 5.159], [5.822, 3.333, 2.646], [1.453, 1.949, 5.548], [7.592, 9.247, 0.038], [1.423, 1.244, 10.248]], "Sn": [[10.244, 1.229, 5.909], [8.472, 6.701, 4.402], [0.166, 2.095, 8.903], [6.63, 8.71, 1.865], [6.929, 5.03, 2.243], [10.018, 3.102, 2.726], [2.53, 7.623, 6.303], [8.006, 7.593, 9.711], [5.907, 4.585, 9.592], [7.762, 9.705, 7.003], [8.182, 2.393, 10.6], [8.147, 4.212, 7.373], [3.217, 2.062, 9.755], [5.496, 4.784, 5.625], [2.483, 3.762, 5.101], [8.65, 10.462, 3.727], [2.542, 0.394, 6.393], [5.309, 1.934, 7.205], [0.265, 0.198, 0.778], [3.084, 9.382, 0.209], [6.022, 10.411, 9.938], [4.005, 3.96, 1.896], [2.888, 6.335, 0.112], [5.044, 9.924, 4.61]], "Zn": [[0.711, 5.659, 2.799], [9.61, 7.038, 7.188], [9.466, 7.825, 1.791], [2.149, 5.049, 8.149], [10.609, 4.457, 5.779], [6.132, 1.456, 2.144]]}}, "run_times": ["melt and quench on the learned potential PET-MAD-S 1.6 (with VASP's single points, to correct its pressure), 6 runs (99 to 102 atoms): 2,282 to 5,167 s each on 16 vCPUs (AMD EPYC, Intel Xeon).", "r²SCAN+rVV10 relaxation in VASP, 6 runs (99 to 102 atoms): 612 to 1,366 s each on 16 vCPUs (AMD EPYC, Intel Xeon).", "r²SCAN response to a field in VASP, 4 runs (102 atoms): 1,748 to 3,409 s each on 16 vCPUs (AMD EPYC, Intel Xeon).", "r²SCAN+rVV10 force constants in VASP, 4 runs (102 atoms): 1,493 to 2,052 s each on 16 vCPUs (AMD EPYC, Intel Xeon).", "r²SCAN+rVV10 elastic constants in VASP, 6 runs (99 to 102 atoms): 2,140 to 3,877 s each on 16 vCPUs (AMD EPYC, Intel Xeon).", "HSE06 levels in VASP, 4 runs (102 atoms): 242 to 440 s each on 16 vCPUs (AMD EPYC, Intel Xeon).", "r²SCAN optical spectrum in VASP, 4 runs (102 atoms): 1,331 to 2,357 s each on 16 vCPUs (AMD EPYC, Intel Xeon)."]}